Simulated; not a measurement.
{"formula": "Rb2TlFeF6", "space_group": "P2_1/c", "property": "band gap", "method": {"name": "HSE06, without phonons or spin–orbit coupling, but for the values that name the coupling", "program": "dft", "known_error": "In our tests on 44 magnetic insulators of 3d metals, HSE06 missed the measured gap, mostly an edge of absorption, by 0.7 eV on average, and was usually too wide."}, "notes": ["Whether the gap is direct is judged in the zone of the magnetic cell, which is twice as large as the crystal's primitive cell and folds its bands.", "Excitations within a partly filled d shell can absorb light far below this gap.", "That is with the moments along c, and is only an estimate, since a magnet's band edges may be other states in the two methods.", "The remaining notes are on the crystal's structure and ground state.", "r²SCAN+U can choose the wrong magnetic order, or give one to a crystal that really has none."], "structure": {"cell": {"a": 6.354, "b": 6.454, "c": 10.985, "beta": 124.83}, "sites": [["Rb", "4e", 0.2594, 0.0367, 0.7507], ["Tl", "2a", 0, 0, 0], ["Fe", "2d", 0.5, 0, 0.5], ["F", "4e", 0.218, 0.0274, 0.2918], ["F", "4e", 0.2885, 0.6745, 0.0344], ["F", "4e", 0.3771, 0.2451, 0.5458]], "relaxed_in": "r²SCAN+U (U = 2.5 eV on Fe)", "starting_structure": "a calculated one from the Alexandria database"}, "values": {"band_gap_eV": 4.03, "gap_type": "direct", "least_direct_gap_eV": 4.03, "band_gap_with_spin_orbit_eV": 4.0, "sizes_of_the_largest_moments_within_atomic_spheres_μB": {"Fe": 4.12}}, "ground_state": {"method": "r²SCAN+U", "program": "dft", "energy_above_hull_meV_per_atom": 13, "band_gap_eV": 3.07, "band_gap_with_spin_orbit_eV": 3.05, "magnetic_order": "antiferromagnetic"}, "notes_on_the_results": {"notes": ["The gap with spin–orbit coupling is HSE06's, less the 0.03 eV that the coupling takes from the gap in r²SCAN+U on this structure."]}, "run_times": {"this_property": ["HSE06 single point with band energies (40 atoms, 9 k-points, bands at 7 k-points, spin-polarised): 79 s on 32 vCPUs (Intel Xeon)."]}}